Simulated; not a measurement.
{"formula": "WMoNiRu", "space_group": "Pmmm", "property": "optical response and colour of a metal", "method": {"name": "r²SCAN", "program": "dft", "known_error": "In our tests on 21 metals, its reflectance near 633 nm missed the measured one by 4 percentage points in the median, but by 19 to 28 in copper, TiN and AuAl₂, and in an earlier test by 38 in VN."}, "notes": ["The spectrum is that of independent particles, without local fields or spin–orbit coupling. The free electrons' damping isn't calculated, but taken as 0.1 eV. The transitions between bands are smeared by 0.1 eV, and their lifetimes, which would smooth peaks and dips, are left out.", "A reflectance is a flat surface's at normal incidence, and the colour is that of its mirror reflection in daylight. They and ε are means over polarisations. The film is free-standing and has that mean ε, and the sunlight is AM1.5G. The sphere is far smaller than the wavelength, and a value for a range is a mean over photon energy.", "The lowest plasmon is taken as the first energy at which ε₁ rises through zero with an ε₂ under 2, or under 5 if that zero is sharp. The strongest peak of energy loss can lie far higher. Over 8 eV ε₁ often grazes zero, so the plasmon can be many eV wide, and another zero could have counted. Its energy hasn't been tested against measurement."], "values": {"unscreened_plasma_energy_of_free_electrons_eV": 6.16, "least_unscreened_plasma_energy_over_polarisations_eV": 6.0, "polarisation_of_plasmon_and_onset": "none, as they are those of the mean ε", "lowest_plasmon_eV": 9.97, "interband_onset_eV": null, "reflectance_percent": {"450 nm": 65, "550 nm": 62, "633 nm": 63, "650 nm": 63}, "permittivity_at_633_nm": {"ε1": -1.6, "ε2": 36}, "interband_ε2": {"0.5 eV": 85, "0.75 eV": 67, "1 eV": 55, "1.25 eV": 49, "1.5 eV": 39, "2 eV": 35, "3 eV": 28, "5 eV": 15}, "plasmonic_quality_−ε1/ε2_at_633_nm": 0.04, "colour_CIELAB": {"L*": 83, "a*": 0, "b*": -2, "C*": 2}, "sunlight_absorbed_by_an_opaque_piece_percent": 33, "daylight_through_a_10_nm_film_percent": 11, "width_of_hyperbolic_range_eV": 0.0, "absorption_of_a_small_sphere_in_water_um2_per_um3": {"400 to 700 nm": 7.8, "700 to 1350 nm": 3.2}, "mean_interband_ε2_from_800_to_2500_nm": 57}, "structure": {"cell": {"a": 3.801, "b": 3.802, "c": 3.818}, "sites": [["W", "1a", 0, 0, 0], ["Mo", "1f", 0.5, 0.5, 0], ["Ni", "1g", 0, 0.5, 0.5], ["Ru", "1d", 0.5, 0, 0.5]], "relaxed_in": "r²SCAN", "starting_structure": "a calculated one from the Alexandria database"}, "ground_state": {"method": "r²SCAN", "program": "dft", "energy_above_hull_meV_per_atom": 56, "magnetic_order": "none"}, "notes_on_the_results": {"notes": ["The free electrons' plasma energy is 6.16 eV (6.2 along a, 6.3 along b and 6.0 along c). The mean ε₁ first rises through zero at 2.09 eV, but with an ε₂ of 34 that is too damped to count as a plasmon. The lowest zero that is sharp, or has little loss, is the plasmon at 9.97 eV.", "The mean ε₂ of the transitions between bands is already over 1 at 0.3 eV, the lowest energy that is looked at, so no onset is given. A clear window, in which it stays under 1 just above the plasmon, is looked for only where the plasmon lies under 5 eV.", "At 633 nm, by axis, ε is −4.3 + 39i along a, −5.7 + 41i along b and 5.2 + 29i along c. Depending on the polarisation, it reflects 66% along a, 67% along b and 57% along c, a contrast of 10 points.", "The absorption of a small sphere of it in water has no strong, clear peak between 0.5 and 5 eV, but rises to 33 μm² per μm³ by 5 eV. The sphere's plasmon needs ε₁ near −3.5 and a small ε₂.", "From 1.42 eV to 2.57 eV, ε₁ is negative for one polarisation and positive for another. But to count as hyperbolic it has to be larger in size than ε₂ in both, and no such range is 0.05 eV wide. Within that stretch it comes nearest at 2.43 eV, where ε is −5.8 + 35i along a, −5.2 + 36i along b and 7.0 + 39i along c."]}, "run_times": {"this_property": ["r²SCAN single point with independent-particle optics (4 atoms, 1,024 k-points, 70 bands, k·p interpolation between the k-points): 1.8 min on 4 vCPUs (Intel Xeon)."]}}